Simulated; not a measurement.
{"material": "amorphous SiO₂/largely crystalline HfO₂ with an oxide layer of 75% Gd and 25% In", "family": "dipole layers between amorphous silica and largely crystalline hafnia", "design": {"dopant": "Gd", "codopant": "In", "share": 25}, "added_cations_1e14_per_cm2": {"Gd": 5.44, "In": 1.81}, "method": "Learned potentials made this structure. NEP89 quenched the two films, and PET-MAD relaxed them, and then, with every mass set to 25 u, melted the middle of the stack at 5000 K, held it at 3200 K for 4.5 ps, cooled it to 1400 K in 9 ps and then to 100 K, and relaxed it. r²SCAN in VASP at 420 eV (PAW, Γ point, dipole correction) then relaxed it for up to 12 steps, towards 0.12 eV/Å. Atoms tagged 0 stayed where the potentials put them, and those tagged 2 moved as one body. A threshold shift is the vacuum step of a blank, which is the same stack with a layer of HfO₂, less this stack's. The learned potential is poor for open 4f shells, so it melted Y in place of Gd, and only the DFT relaxation tells the two apart. There Gd is trivalent, with its 4f electrons held in the core, so their levels are left out of the gap. Our DFT code has no PAW file of Eu, Gd or Yb with 4f in the core, so VASP calculated these cells. The undoped ones are our DFT code's.", "check_against_measurements": "This method missed its check: for six elements, differences between mean shifts were 0.32 V off, where 0.25 was allowed and predicting no change gives 0.44. That supports a large change's direction, and not its size. The other quantities are unchecked. Measured with Gd alone, in other stacks: about −0.35 V from a cap of unknown dose, though +0.11 V without the gate's silicon overlayer (Caraveo-Frescas et al., Applied Physics Letters, 2012). No measured shift was compared for In.", "limits": "There is no silicon channel, gate metal or fixed charge, and the layer was put at the interface by hand. The potentials have no explicit long-range electrostatics. PET-MAD's energies favour large dipoles more than r²SCAN's do, so it probably exaggerates differences between layers. The slab's free faces can set its gap. The melt's height is fixed by an assumed volume for each oxide, which the added thickness mostly repeats.", "note": "This is one small glass. Its step scatters from glass to glass by 0.6 to 1.2 V, depending on the layer, so only the mean of many is a prediction. A state's shares are of its weight inside VASP's PAW spheres, and another division would give other shares.", "zero_of_the_shifts": "The blank only adds HfO₂ to HfO₂, which should shift nothing, yet its vacuum step lies 0.26 ± 0.05 V from that of the stack with no layer, for an unknown cause. So the zero of these shifts is unsure by about that much, and those from the blank were mostly more negative than the measured ones.", "threshold_shift_of_all_cells_V": {"mean": -0.324, "standard_error": 0.075, "cells": 127, "mean_from_the_stack_with_no_layer": -0.064}, "r2SCAN": {"vacuum_step_hafnia_less_silica_eV": -0.84, "slab_gap_eV": 2.531, "highest_filled_state_shares": {"Si": 0.0, "O": 0.9, "Hf": 0.04, "In": 0.0, "Gd": 0.05}, "lowest_empty_state_shares": {"Si": 0.02, "O": 0.41, "Hf": 0.01, "In": 0.55, "Gd": 0.02}, "threshold_shift_V": -1.026, "largest_force_left_eV_per_angstrom": 0.16, "dopants": {"Gd": {"effective_coordination_number": 5.04, "oxygen_bond_angstrom": 2.288, "share_of_its_oxygens_on_Si": 0.58, "share_of_its_oxygens_on_Hf": 0.54}, "In": {"effective_coordination_number": 5.25, "oxygen_bond_angstrom": 2.175, "share_of_its_oxygens_on_Si": 0.58, "share_of_its_oxygens_on_Hf": 0.58}}, "Si_O_Si_bridges": 39, "oxygens_on_one_Si": 18, "O_O_bonds": 0}, "structure_from_the_learned_potentials": {"cell_angstrom": [10.5, 10.5, 29.0], "elements": "Si O O O O Si O Si O O O O O O O O Si O O O O Si Si O Si Si Si Si O O O O O O O O O Si O O O Si Si O O O Si O Si Si Si Si O O Si O O O O O O O Si Si O O Si Si O Si O O O O O O O Hf O O O O O O Hf Hf Hf Hf Hf Hf Hf O O Hf Hf Hf Hf Hf Hf Hf Hf Hf Hf O O O O O Hf O O O Hf O O Hf O O O O O O O O O O O O O Hf O O Hf O O O O O Hf O O O O O O O In Gd O Gd O Gd O O O O O O O Gd Gd Gd In O", "tags": "00000110011001011111111110001000100000011011111001110100100101001111111022111212111212111222212111111221221221112122111222122212221122221112211211111111111111111111", "positions_angstrom": [[9.438, 1.567, 7.297], [3.667, 6.087, 7.456], [10.252, 8.343, 5.676], [7.912, 2.169, 7.449], [0.241, 3.894, 8.578], [2.236, 7.895, 13.798], [8.488, 0.928, 15.73], [0.986, 3.529, 7.204], [6.335, 0.138, 7.211], [6.446, 5.969, 11.809], [3.97, 1.847, 10.835], [3.45, 8.221, 8.979], [4.907, 9.695, 5.319], [1.363, 2.08, 10.728], [9.073, 8.654, 8.175], [0.831, 7.638, 14.748], [0.284, 7.105, 11.6], [5.572, 0.52, 13.345], [0.526, 5.641, 10.882], [1.566, 5.961, 16.66], [2.624, 2.264, 13.144], [6.285, 7.278, 10.855], [6.337, 10.121, 12.225], [3.113, 6.559, 14.043], [10.062, 4.91, 9.672], [6.342, 1.71, 7.566], [2.511, 9.424, 8.389], [1.383, 8.343, 5.88], [10.266, 9.981, 13.752], [2.467, 2.821, 7.327], [5.47, 8.047, 7.26], [5.261, 2.635, 6.75], [7.466, 4.104, 13.486], [9.355, 0.16, 6.516], [1.267, 4.969, 6.53], [10.402, 2.577, 6.441], [9.43, 6.233, 8.916], [3.481, 10.419, 5.731], [10.253, 1.352, 8.69], [1.714, 10.272, 9.515], [5.368, 6.772, 9.596], [2.72, 5.62, 6.21], [7.667, 10.162, 16.364], [9.072, 4.093, 10.628], [5.897, 2.142, 9.052], [5.862, 8.593, 11.795], [0.567, 6.083, 15.44], [7.583, 8.795, 5.931], [6.082, 9.27, 6.396], [5.565, 1.984, 10.594], [2.692, 2.564, 11.534], [9.082, 7.704, 9.438], [2.229, 6.995, 5.446], [10.071, 0.287, 11.147], [9.071, 9.065, 6.587], [2.196, 9.582, 5.161], [9.5, 6.368, 15.876], [1.453, 8.596, 7.486], [3.56, 4.339, 5.543], [7.688, 7.752, 10.228], [3.37, 10.364, 7.371], [10.253, 8.133, 10.476], [4.518, 7.212, 8.268], [3.714, 2.834, 6.23], [6.075, 3.269, 11.462], [9.558, 6.793, 12.685], [9.448, 0.372, 12.646], [6.199, 4.517, 12.508], [0.152, 0.567, 17.962], [0.583, 0.853, 9.995], [1.59, 7.765, 12.29], [3.457, 1.497, 5.3], [0.328, 9.605, 21.813], [3.833, 1.831, 22.021], [7.392, 0.275, 17.885], [9.07, 8.427, 20.156], [4.411, 10.469, 17.727], [7.331, 0.358, 23.402], [5.575, 3.022, 20.123], [7.327, 9.604, 21.814], [4.772, 5.001, 17.978], [5.516, 6.871, 16.415], [2.09, 3.132, 20.163], [5.579, 6.765, 23.832], [7.179, 4.305, 19.725], [3.831, 0.357, 23.4], [2.81, 4.593, 13.602], [7.369, 9.659, 19.728], [1.818, 7.254, 18.272], [2.079, 8.196, 22.297], [9.08, 2.949, 22.317], [9.078, 4.323, 23.786], [2.081, 1.508, 23.837], [8.972, 7.19, 17.782], [5.58, 8.195, 22.297], [0.212, 9.774, 19.68], [1.924, 1.816, 18.21], [5.576, 1.64, 18.304], [5.725, 6.843, 18.539], [3.904, 4.306, 19.658], [3.9, 9.598, 19.576], [7.329, 5.615, 23.412], [3.829, 5.616, 23.411], [5.642, 8.385, 20.166], [9.079, 6.764, 23.832], [5.578, 9.57, 23.764], [5.624, 0.398, 19.875], [2.077, 4.323, 23.786], [5.581, 2.947, 22.318], [4.934, 4.583, 13.505], [9.093, 3.53, 20.138], [1.94, 8.4, 20.084], [0.329, 5.614, 23.41], [6.286, 9.846, 15.637], [3.828, 4.355, 21.832], [0.33, 0.358, 23.4], [0.078, 8.504, 18.021], [2.116, 1.147, 16.293], [3.269, 3.728, 15.307], [0.328, 4.356, 21.83], [5.579, 4.323, 23.786], [7.33, 4.357, 21.831], [3.916, 7.826, 18.438], [0.33, 1.833, 22.022], [9.082, 9.568, 23.765], [2.078, 6.764, 23.83], [2.167, 0.342, 19.549], [3.83, 7.079, 22.015], [0.329, 7.078, 22.014], [9.08, 8.194, 22.297], [0.735, 4.975, 14.217], [7.258, 2.9, 18.203], [2.082, 2.947, 22.317], [9.081, 1.507, 23.839], [7.329, 7.078, 22.014], [7.332, 1.833, 22.023], [3.797, 2.637, 18.257], [2.312, 5.57, 19.426], [0.508, 4.467, 19.704], [5.582, 1.508, 23.839], [2.081, 9.57, 23.765], [7.625, 5.748, 18.394], [0.366, 3.162, 18.161], [3.825, 9.604, 21.812], [10.353, 6.134, 18.83], [2.264, 8.695, 16.876], [9.073, 1.923, 18.42], [4.38, 8.726, 16.2], [7.272, 8.254, 18.196], [3.71, 1.57, 14.907], [5.59, 5.608, 20.169], [5.122, 4.691, 15.917], [9.019, 0.474, 19.964], [9.17, 1.919, 13.06], [7.951, 10.035, 12.746], [2.745, 4.179, 11.622], [8.76, 8.892, 16.108], [6.346, 0.591, 10.929], [2.948, 9.23, 14.317], [0.726, 9.93, 16.112], [7.14, 1.811, 14.344], [9.523, 4.156, 12.677], [9.231, 8.168, 14.193], [5.638, 2.406, 15.838]]}, "structure_after_r2SCAN": {"cell_angstrom": [10.5, 10.5, 29.0], "elements": "Si O O O O Si O Si O O O O O O O O Si O O O O Si Si O Si Si Si Si O O O O O O O O O Si O O O Si Si O O O Si O Si Si Si Si O O Si O O O O O O O Si Si O O Si Si O Si O O O O O O O Hf O O O O O O Hf Hf Hf Hf Hf Hf Hf O O Hf Hf Hf Hf Hf Hf Hf Hf Hf Hf O O O O O Hf O O O Hf O O Hf O O O O O O O O O O O O O Hf O O Hf O O O O O Hf O O O O O O O In Gd O Gd O Gd O O O O O O O Gd Gd Gd In O", "tags": "00000110011001011111111110001000100000011011111001110100100101001111111022111212111212111222212111111221221221112122111222122212221122221112211211111111111111111111", "positions_angstrom": [[9.438, 1.567, 7.297], [3.667, 6.087, 7.456], [10.252, 8.343, 5.676], [7.912, 2.169, 7.449], [0.241, 3.894, 8.578], [2.344, 7.563, 13.676], [8.796, 0.527, 15.776], [0.986, 3.529, 7.204], [6.335, 0.138, 7.211], [6.569, 5.613, 11.608], [3.875, 1.729, 10.669], [3.45, 8.221, 8.979], [4.907, 9.695, 5.319], [1.247, 2.043, 10.786], [9.073, 8.654, 8.175], [0.974, 7.189, 14.642], [0.333, 6.905, 11.54], [5.487, 0.11, 13.269], [0.642, 5.536, 10.714], [1.757, 5.357, 16.463], [2.675, 2.075, 13.057], [6.315, 7.002, 10.796], [6.229, 9.797, 12.078], [3.312, 6.308, 13.944], [10.047, 4.888, 9.642], [6.342, 1.71, 7.566], [2.511, 9.424, 8.389], [1.383, 8.343, 5.88], [10.152, 9.448, 13.504], [2.467, 2.821, 7.327], [5.47, 8.047, 7.26], [5.261, 2.635, 6.75], [7.613, 3.802, 13.416], [9.355, 0.16, 6.516], [1.267, 4.969, 6.53], [10.402, 2.577, 6.441], [9.43, 6.233, 8.916], [3.481, 10.419, 5.731], [10.253, 1.352, 8.69], [1.745, 10.286, 9.506], [5.349, 6.632, 9.539], [2.72, 5.62, 6.21], [8.036, 9.644, 16.228], [9.079, 4.036, 10.595], [5.928, 2.079, 9.062], [5.83, 8.225, 11.813], [0.724, 5.619, 15.304], [7.583, 8.795, 5.931], [6.082, 9.27, 6.396], [5.484, 1.722, 10.537], [2.674, 2.453, 11.473], [9.074, 7.688, 9.443], [2.229, 6.995, 5.446], [10.047, 0.088, 10.99], [9.071, 9.065, 6.587], [2.196, 9.582, 5.161], [9.674, 5.866, 15.784], [1.453, 8.596, 7.486], [3.56, 4.339, 5.543], [7.65, 7.672, 10.182], [3.37, 10.364, 7.371], [10.221, 8.028, 10.541], [4.518, 7.212, 8.268], [3.714, 2.834, 6.23], [6.139, 2.835, 11.532], [9.659, 6.425, 12.612], [9.446, -0.003, 12.484], [6.365, 4.2, 12.416], [0.477, -0.108, 17.86], [0.565, 0.804, 9.966], [1.682, 7.505, 12.193], [3.457, 1.497, 5.3], [0.613, 8.794, 21.568], [4.117, 1.02, 21.776], [7.553, -0.393, 17.719], [9.337, 7.627, 19.854], [4.728, 9.753, 17.505], [7.616, -0.453, 23.157], [5.864, 2.275, 19.896], [7.611, 8.793, 21.57], [5.068, 4.338, 17.768], [5.858, 6.271, 16.232], [2.358, 2.377, 19.943], [5.863, 5.954, 23.588], [7.46, 3.574, 19.509], [4.115, -0.454, 23.155], [3.038, 4.303, 13.597], [7.601, 8.972, 19.523], [2.158, 6.539, 18.088], [2.364, 7.385, 22.052], [9.364, 2.138, 22.072], [9.362, 3.512, 23.541], [2.365, 0.697, 23.592], [9.272, 6.589, 17.847], [5.864, 7.384, 22.052], [0.527, 9.053, 19.482], [2.195, 1.146, 18.104], [5.827, 0.957, 18.095], [6.017, 6.15, 18.364], [4.2, 3.588, 19.431], [4.194, 8.865, 19.369], [7.613, 4.804, 23.167], [4.113, 4.804, 23.166], [5.926, 7.628, 19.963], [9.363, 5.953, 23.587], [5.862, 8.758, 23.519], [5.865, -0.342, 19.679], [2.362, 3.512, 23.541], [5.865, 2.136, 22.073], [5.105, 4.36, 13.401], [9.371, 2.757, 19.903], [2.243, 7.642, 19.886], [0.613, 4.803, 23.165], [6.822, 9.303, 15.236], [4.112, 3.544, 21.587], [0.615, -0.453, 23.155], [0.471, 7.806, 17.855], [2.361, 0.576, 16.182], [3.604, 3.328, 15.2], [0.613, 3.545, 21.586], [5.864, 3.512, 23.541], [7.614, 3.546, 21.586], [4.218, 7.111, 18.246], [0.614, 1.022, 21.777], [9.367, 8.757, 23.52], [2.363, 5.953, 23.586], [2.48, -0.42, 19.35], [4.114, 6.268, 21.77], [0.613, 6.267, 21.769], [9.364, 7.383, 22.052], [0.929, 4.581, 14.044], [7.505, 2.232, 17.965], [2.366, 2.136, 22.072], [9.365, 0.696, 23.594], [7.614, 6.267, 21.769], [7.616, 1.022, 21.778], [4.067, 1.942, 18.075], [2.604, 4.807, 19.185], [0.79, 3.74, 19.494], [5.867, 0.696, 23.594], [2.365, 8.759, 23.521], [7.925, 5.086, 18.27], [0.652, 2.49, 17.937], [4.109, 8.792, 21.567], [10.658, 5.428, 18.712], [2.623, 7.982, 16.68], [9.342, 1.232, 18.126], [4.696, 8.111, 15.931], [7.509, 7.594, 18.002], [3.82, 1.121, 14.714], [5.867, 4.855, 19.963], [5.614, 4.074, 15.72], [9.276, -0.305, 19.702], [9.316, 1.529, 13.034], [7.85, 9.954, 12.463], [2.824, 4.051, 11.604], [9.173, 8.45, 16.123], [6.013, 0.197, 10.747], [2.944, 8.953, 14.206], [1.07, 9.287, 15.972], [7.315, 1.17, 14.258], [9.703, 3.737, 12.6], [9.291, 7.632, 14.219], [5.83, 1.721, 15.767]]}, "run_times": ["melt and quench of 2 cells with the learned potential PET-MAD, 64 runs (164 atoms): 2,525 to 8,018 s each on 4 vCPUs (AMD EPYC, Intel Xeon).", "r²SCAN relaxation in VASP, 128 runs (164 atoms): 1,011 to 12,956 s each on 16 vCPUs (AMD EPYC, Intel Xeon).", "HSE06 single point in VASP, 4 runs (164 atoms): 1,352 to 2,880 s each on 16 vCPUs (AMD EPYC)."]}